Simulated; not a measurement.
{"formula": "Cu2WS4", "space_group": "I-42m", "property": "Pockels effect", "method": {"name": "r²SCAN perturbation theory for χ⁽²⁾, the Raman tensors and the Born charges, and r²SCAN+rVV10 finite displacements for the vibrations at Γ, in a clamped cell at 0 K and at low optical frequency", "program": "The DFT code, with our own scripts for combining those by Veithen, Gonze and Ghosez's formula", "known_error": "In our tests on ten bulk crystals with gaps over 1.5 eV in r²SCAN, a main entry was typically 16% from the measured one and 0.6 to 1.3 times it, but three or four times off against films of AlN and GaN, and other entries were rougher."}, "notes": ["r is in Voigt's notation, with x, y and z along a, b and c. Symmetry gives the entries that aren't listed, and all change sign in the inverted crystal.", "Each largest value is over all polarisations of the light and directions of the field. The field's sense, which isn't given, is the one that makes r positive, and its parts' signs follow that.", "A field E changes the refractive index n by −n³rE/2.", "Copper's filled 3d levels lie too high in r²SCAN, which often makes the gap far too narrow, so the electrons' response may be several times too large.", "The values leave out spin–orbit coupling.", "The remaining notes are on the crystal's structure and ground state.", "r²SCAN+rVV10 puts Cu's and Ag's filled d levels too high, so such a compound's gap is typically 0.6 to 1.1 eV too narrow, and can close."], "structure": {"cell": {"a": 5.393, "c": 10.119}, "sites": [["Cu", "4c", 0, 0.5, 0], ["W", "2a", 0, 0, 0], ["S", "8i", 0.239, 0.239, 0.1274]], "relaxed_in": "r²SCAN+rVV10", "starting_structure": "a measured one from the Crystallography Open Database"}, "values": {"largest_r_pm_per_V": 3.06, "largest_n3r_pm_per_V": 45.8, "largest_n3r_over_the_permittivity_along_the_field_pm_per_V": 7.27, "of_the_largest_r": {"light_polarised": "at θ = 48° from z and φ = 45° from x", "field": "at θ = 70° from z and φ = 45° from x", "electrons_part_pm_per_V": 3.28, "ions_part_pm_per_V": -0.22, "clamped_permittivity_along_the_field": 7.19, "vibrations_that_give_most": [{"frequency_cm-1": 444, "part_pm_per_V": -0.31, "kinetic_energy": "81% on S and 17% on W"}, {"frequency_cm-1": 274, "part_pm_per_V": 0.1, "kinetic_energy": "79% on S and 17% on Cu"}]}, "of_the_largest_n3r": {"light_polarised": "at θ = 59° from z and φ = 45° from x", "field": "at θ = 62° from z and φ = 45° from x", "refractive_index": 2.504, "r_pm_per_V": 2.91, "electrons_part_pm_per_V": 3.14, "ions_part_pm_per_V": -0.23, "vibrations_that_give_most": [{"frequency_cm-1": 444, "part_pm_per_V": -0.26, "kinetic_energy": "81% on S and 17% on W"}, {"frequency_cm-1": 274, "part_pm_per_V": 0.08, "kinetic_energy": "79% on S and 17% on Cu"}]}, "of_the_largest_n3r_over_the_permittivity": {"light_polarised": "at θ = 69° from z and φ = 45° from x", "field": "at θ = 30° from z and φ = 45° from x", "refractive_index": 2.577, "r_pm_per_V": 2.39, "electrons_part_pm_per_V": 2.63, "ions_part_pm_per_V": -0.24, "clamped_permittivity_along_the_field": 5.62, "vibrations_that_give_most": [{"frequency_cm-1": 110, "part_pm_per_V": -0.15, "kinetic_energy": "41% on W, 37% on Cu and 23% on S"}, {"frequency_cm-1": 444, "part_pm_per_V": -0.11, "kinetic_energy": "81% on S and 17% on W"}]}, "r_pm_per_V": {"r41": -2.89, "r63": -1.88}, "electrons_parts_pm_per_V": {"r41": -3.08, "r63": -2.13}, "ions_parts_pm_per_V": {"r41": 0.19, "r63": 0.24}, "refractive_indices_for_light_polarised": {"across c": 2.652, "along c": 2.204}}, "ground_state": {"method": "r²SCAN+rVV10", "program": "dft", "energy_above_hull_meV_per_atom": 39, "magnetic_order": "none"}, "notes_on_the_results": {"notes": ["The electrons' response keeps r²SCAN's own gap, which is about 1.8 eV on its k-mesh, though a mesh can miss the band edges. The cell is clamped, as above its acoustic resonances, so the part that a piezoelectric strain adds is left out."]}, "run_times": {"this_property": ["r²SCAN DFPT Raman tensors and χ⁽²⁾ with their ground state (7 atoms, 5×5×5 k-mesh, further k-points of its own for the field's response): 48 s on 16 vCPUs (AMD EPYC).", "r²SCAN+rVV10 finite-difference Γ-point phonons with their ground state (7 atoms, 5×5×5 k-mesh): 21 s on 16 vCPUs (AMD EPYC).", "r²SCAN DFPT permittivity and Born charges with their ground state (7 atoms, 5×5×5 k-mesh, further k-points of its own for the field's response): 41 s on 4 vCPUs (Intel Xeon).", "Together these used 21 vCPU-minutes."]}}